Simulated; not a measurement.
{"formula": "Ca8Pd2Sb", "space_group": "C2/m", "property": "plasma frequency and Fermi velocity", "method": {"name": "r²SCAN", "program": "The DFT code and BoltzTraP2 26.3.1", "known_error": "In our tests on 28 metals, its plasma frequencies missed the measured ones by 13% in the median and were mostly too high, most of all in the magnets Fe and FeSn, at 1.7 and 2.6 times the measured."}, "notes": ["BoltzTraP2 interpolated the bands from 1412 irreducible k-points. The sums over the Fermi surface are at 300 K, without spin–orbit coupling. The plasma frequency is Drude's, unscreened. All electrons are taken to have one mean free path λ, which isn't calculated. Correlations that make electrons heavier are left out."], "values": {"plasma_frequency_eV": 2.22, "rms_fermi_velocity_1e5_m_per_s": 3.28, "resistivity_times_mean_free_path_1e-16_ohm_m2": 35.3, "lowest_plasma_frequency_eV": 2.14, "highest_plasma_frequency_eV": 2.34, "resistivity_times_mean_free_path_along_best_axis_1e-16_ohm_m2": 32.1, "resistivity_times_mean_free_path_along_worst_axis_1e-16_ohm_m2": 37.4}, "structure": {"cell": {"a": 9.24, "b": 13.602, "c": 5.628, "beta": 104.05}, "sites": [["Ca", "4g", 0, 0.2411, 0], ["Ca", "4i", 0.3785, 0, 0.1972], ["Ca", "8j", 0.1988, 0.1339, 0.5867], ["Pd", "4h", 0, 0.3141, 0.5], ["Sb", "2a", 0, 0, 0]], "relaxed_in": "r²SCAN", "starting_structure": "a calculated one from the Alexandria database"}, "ground_state": {"method": "r²SCAN", "program": "dft", "energy_above_hull_meV_per_atom": 105, "magnetic_order": "none"}, "notes_on_the_results": {"notes": ["The plasma frequency is 2.34 eV at 4° from [10−1], 2.17 at 24° from the normal to the ab plane and 2.14 along b, with a root mean square of 2.22. On their own k-mesh, these sums have 0.55 states per eV and atom at the Fermi level.", "The resistivity times λ is 32.1 × 10⁻¹⁶ Ω m² along a, 37.0 along b and 37.4 normal to the ab plane, with a harmonic mean of 35.3.", "The remaining notes are on the crystal's structure and ground state.", "The crystal's relaxation began in space group Cm with 11 atoms in the primitive cell, and ended within 0.03 Å of the higher symmetry of space group C2/m."]}, "run_times": {"this_property": ["r²SCAN single point with band energies, 7 runs (11 atoms, 144 k-points): from 32 s (bands at 72 k-points) to 3.5 min (bands at 1,412 k-points) on 16 vCPUs, summing to 8.4 min.", "BoltzTraP2, band interpolation and Boltzmann transport, 4 runs (11 atoms): from 3 s (6 bands, 72 irreducible k-points) to 11 s (7 bands, 1,412 irreducible k-points) on 4 vCPUs (AMD EPYC), summing to 21 s.", "Together these used 2.3 vCPU-hours."]}}